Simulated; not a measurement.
{"formula": "Rb3Mn2I2Br5", "space_group": "I4/mmm", "property": "relaxed structure and formation energy", "method": {"name": "r²SCAN+U+rVV10 (U = 1.7 eV on Mn)", "program": "dft", "known_error": "On oxides and halides with a U in our tests, it missed measured formation enthalpies by 0.03 eV per atom and volumes by 2% on average. Its competing phases and elements may have used any of our builds. Put on one zero, their energies agreed within 0.13 meV per atom in nine of ten, but about one magnetic run in fifty ended in another state."}, "notes": ["A learned potential took the relaxation's first steps, and DFT finished it. No distortion of lower symmetry was looked for, except any that an order of spins or orbitals brings, so the crystal may be unstable against one.", "The values with spin–orbit coupling rest on a further run, with no atom moved and the spins started along c. All the others leave it out.", "The hull is built from a list of measured and predicted phases of these elements, in the same method. Most of those were relaxed by a learned potential and then loosely by DFT, which in a few left the potential's cell as it was.", "The energies of the metals with a U, and of O₂, F₂ and Cl₂, each have a shift that is fitted to measured formation enthalpies.", "A label such as Rb1 counts that element's sites, in the structure's order.", "The formation energy is relative to bcc Rb, Mn's fitted energy, solid I₂ and solid Br₂.", "Our list of phases has no other structure of this formula, so none was compared.", "Its gap is called direct or indirect in the zone of the magnetic cell, which is twice as large as the crystal's primitive cell and folds its bands.", "In our tests on five chlorides and bromides, the gap in r²SCAN with a U was up to 1.5 eV too narrow.", "With spin–orbit coupling a gap in r²SCAN+U+rVV10 is usually too narrow, so it needn't be nearer the real one than the gap without.", "r²SCAN+U+rVV10 can choose the wrong magnetic order, or give one to a crystal that really has none."], "values": {"formation_energy_eV_per_atom": -1.555, "energy_above_hull_meV_per_atom": 0, "band_gap_eV": 3.57, "gap_is_direct": false, "least_direct_gap_eV": 3.72, "density_g_per_cm3": 4.17, "volume_Å3_per_atom": 33.84, "magnetic_order": "antiferromagnetic", "kind_of_order_is_decided_in_this_method": true, "net_moment_μB_per_formula_unit": 0.0, "formation_energy_with_spin_orbit_eV_per_atom": -1.547, "band_gap_with_spin_orbit_eV": 3.45, "dimensions_of_bonding": 3, "is_polar": false, "nearest_neighbours_Å": {"Mn–Br": 2.68, "Mn–I": 2.86, "Rb–Br": 3.58}, "neighbours": {"Rb1": "12 Br (8 at 3.72 and 4 at 3.78 Å) [RbBr₁₂ cuboctahedron]", "Rb2": "4 Br at 3.58 Å and 5 I (1 at 3.66 and 4 at 3.83 Å)", "Mn": "5 Br (4 at 2.68 and 1 at 2.72 Å) and 1 I at 2.86 Å [MnBr₅I octahedron]", "I": "1 Mn at 2.86 Å and 5 Rb (1 at 3.66 and 4 at 3.83 Å)", "Br1": "2 Mn at 2.72 Å (180° apart) and 4 Rb at 3.78 Å", "Br2": "2 Mn at 2.68 Å (174° apart) and 4 Rb (2 at 3.58 and 2 at 3.72 Å)"}, "lowest_mixture_of_other_formulas": [{"formula": "RbMnBr3", "space_group": "Pnma", "share_of_atoms": 0.694, "formation_energy_eV_per_atom": -1.585, "structure_is_by_analogy": true}, {"formula": "Rb3MnI5", "space_group": "I4/mcm", "share_of_atoms": 0.25, "formation_energy_eV_per_atom": -1.429, "structure_is_by_analogy": true}, {"formula": "RbI", "space_group": "Fm-3m", "share_of_atoms": 0.056, "formation_energy_eV_per_atom": -1.71, "structure_is_from": "the Materials Project"}], "energy_above_that_mixture_meV_per_atom": -2}, "structure": {"cell": {"a": 5.348, "c": 28.402}, "sites": [["Rb", "2a", 0, 0, 0], ["Rb", "4e", 0, 0, 0.1746], ["Mn", "4e", 0, 0, 0.4043], ["I", "4e", 0, 0, 0.3035], ["Br", "2b", 0, 0, 0.5], ["Br", "8g", 0, 0.5, 0.091]], "relaxed_in": "r²SCAN+U+rVV10 (U = 1.7 eV on Mn)", "before_relaxation": {"source": "a calculated one from the Alexandria database", "space_group": "I4/mmm", "cell": {"a": 5.43, "c": 29.014}, "sites": [["Rb", "2a", 0, 0, 0], ["Rb", "4e", 0, 0, 0.1745], ["Mn", "4e", 0, 0, 0.4056], ["I", "4e", 0, 0, 0.3069], ["Br", "2b", 0, 0, 0.5], ["Br", "8g", 0, 0.5, 0.0909]]}}, "notes_on_the_results": {"notes": ["Through its 1 I and 5 Br, Mn shares corners with 5 Mn (Mn–Br–Mn 174 to 180°). That count leaves out Rb.", "Occupations of the d shells' natural orbitals, out of 1 for each spin, with U = 1.7 eV on Mn: Mn, majority 1.00 × 3, 0.99 × 2 and minority 0.11, 0.10, 0.03 × 3."]}, "run_times": {"relaxation_and_ground_state": ["The learned potential PET-OMat, first guess at the structure, which DFT may not use (12 atoms): 10 s on 4 vCPUs (AMD EPYC).", "r²SCAN+U+rVV10 single point, 6 runs (12 atoms, spin-polarised): from 13 s (25 k-points, light settings) to 24 s (72 k-points, light settings) on 4 vCPUs (Intel Xeon), summing to 1.8 min.", "r²SCAN+U+rVV10 single point, 8 runs (spin-polarised): from 8 s (24 atoms, 18 k-points, light settings) to 28 s (24 atoms, 48 k-points) on 16 vCPUs (Intel Xeon), summing to 2.1 min.", "r²SCAN+U+rVV10 relaxation (12 atoms, 25 k-points, spin-polarised, 5 steps): 19 s on 16 vCPUs (Intel Xeon).", "r²SCAN+U+rVV10 single point with band energies, 4 runs (24 atoms, spin-polarised): from 21 s (48 k-points, bands at 11 k-points) to 55 s (48 k-points, bands at 28 k-points) on 16 vCPUs, summing to 2.5 min.", "r²SCAN+U+rVV10+SOC single point with band energies, 2 runs (24 atoms, 15 k-points): 37 s (with a search for the band edges over many further k-points) and 77 s (bands at 12 k-points) on 16 vCPUs.", "Together these used 1.9 vCPU-hours."]}}